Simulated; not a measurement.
{"material": "amorphous SiO₂/largely crystalline HfO₂ with an oxide layer of 50% Ba and 50% Nb", "family": "dipole layers between amorphous silica and largely crystalline hafnia", "design": {"dopant": "Ba", "codopant": "Nb", "share": 50}, "added_cations_1e14_per_cm2": {"Ba": 3.63, "Nb": 3.63}, "method": "Learned potentials made this structure. NEP89 quenched the two films, and PET-MAD relaxed them, and then, with every mass set to 25 u, melted the middle of the stack at 5000 K, held it at 3200 K for 4.5 ps, cooled it to 1400 K in 9 ps and then to 100 K, and relaxed it. r²SCAN at 500 eV (PAW, Γ point, dipole correction) then relaxed it for up to 12 steps, towards 0.12 eV/Å. Atoms tagged 0 stayed where the potentials put them, and those tagged 2 moved as one body. The undoped stacks' and crystalline oxides' values were calculated beforehand in the DFT code, with the same PAW files. A threshold shift is the vacuum step of a blank, which is the same stack with a layer of HfO₂, less this stack's.", "check_against_measurements": "This method missed its check: for six elements, differences between mean shifts were 0.32 V off, where 0.25 was allowed and predicting no change gives 0.44. That supports a large change's direction, and not its size. The other quantities are unchecked. No measured shift was compared for Ba. No measured shift was compared for Nb.", "limits": "There is no silicon channel, gate metal or fixed charge, and the layer was put at the interface by hand. The potentials have no explicit long-range electrostatics. PET-MAD's energies favour large dipoles more than r²SCAN's do, so it probably exaggerates differences between layers. The slab's free faces can set its gap. The melt's height is fixed by an assumed volume for each oxide, which the added thickness mostly repeats.", "note": "This is one small glass. Its step scatters from glass to glass by 0.6 to 1.2 V, depending on the layer, so only the mean of many is a prediction. A state's shares are as the DFT code divides it among the atoms, and another division would give other shares.", "zero_of_the_shifts": "The blank only adds HfO₂ to HfO₂, which should shift nothing, yet its vacuum step lies 0.26 ± 0.05 V from that of the stack with no layer, for an unknown cause. So the zero of these shifts is unsure by about that much, and those from the blank were mostly more negative than the measured ones.", "threshold_shift_of_all_cells_V": {"mean": -0.804, "standard_error": 0.074, "cells": 128, "mean_from_the_stack_with_no_layer": -0.539}, "r2SCAN": {"vacuum_step_hafnia_less_silica_eV": -0.79, "slab_gap_eV": 3.297, "highest_filled_state_shares": {"Si": 0.04, "O": 0.94, "Hf": 0.0, "Nb": 0.01, "Ba": 0.01}, "lowest_empty_state_shares": {"Si": 0.03, "O": 0.33, "Hf": 0.0, "Nb": 0.64, "Ba": 0.01}, "threshold_shift_V": -0.629, "largest_force_left_eV_per_angstrom": 0.083, "dopants": {"Ba": {"effective_coordination_number": 5.97, "oxygen_bond_angstrom": 2.678, "share_of_its_oxygens_on_Si": 0.58, "share_of_its_oxygens_on_Hf": 0.5}, "Nb": {"effective_coordination_number": 5.09, "oxygen_bond_angstrom": 1.936, "share_of_its_oxygens_on_Si": 0.35, "share_of_its_oxygens_on_Hf": 0.6}}, "Si_O_Si_bridges": 42, "oxygens_on_one_Si": 13, "O_O_bonds": 0}, "structure_from_the_learned_potentials": {"cell_angstrom": [10.5, 10.5, 30.0], "elements": "Si O O Si Si Si Si O O Si Si O Si O O O O O O Si O O Si O O O O Si O Si O Si O O O O O O Si O O O Si O Si O Si Si O Si O Si Si O O Si O O O O O O O Si O Si O O O O O O O O O Hf Hf Hf O O O Hf O Hf O Hf O Hf Hf Hf O O O Hf O O Hf Hf O O Hf Hf O O O Hf O O Hf O O Hf O O O O O Hf Hf O O Hf O O Hf O O Hf Hf O O O O O O O O O O O Hf O O O O Nb O Nb Nb O O Ba O O O Nb O O O O Ba O Ba O Ba O", "tags": "0001100000110101011101100110010111110111010011111000110111100100101010101212122222122221221121121121212111221112112121221122122221112112112111221111111111111111111111", "positions_angstrom": [[0.76, 0.581, 6.033], [4.452, 4.374, 8.199], [8.65, 3.185, 6.922], [4.496, 3.221, 12.081], [9.221, 4.877, 10.631], [4.683, 7.5, 6.732], [5.706, 1.906, 6.126], [0.191, 9.733, 6.74], [2.17, 0.05, 5.38], [8.631, 1.666, 6.333], [6.734, 6.831, 10.783], [5.047, 6.972, 10.546], [9.533, 9.768, 7.882], [6.507, 8.914, 17.812], [4.379, 6.017, 6.12], [3.446, 2.319, 12.845], [1.183, 1.844, 6.958], [1.435, 0.09, 10.94], [8.364, 6.153, 10.985], [4.901, 9.961, 13.126], [5.341, 3.475, 5.861], [5.666, 9.954, 9.287], [5.788, 5.438, 13.58], [3.704, 10.429, 7.636], [3.813, 7.754, 8.088], [3.053, 8.627, 10.328], [1.001, 3.648, 13.622], [9.352, 4.511, 7.526], [2.787, 3.875, 6.222], [8.182, 3.691, 14.425], [4.206, 8.718, 5.742], [4.349, 7.688, 14.858], [10.097, 9.973, 9.368], [4.781, 8.379, 13.442], [8.445, 3.498, 11.091], [6.069, 10.301, 12.058], [7.197, 1.58, 5.583], [7.228, 8.42, 10.882], [3.294, 4.399, 9.316], [6.511, 6.332, 12.438], [8.646, 0.603, 7.575], [3.794, 3.65, 10.637], [1.56, 3.396, 7.17], [2.054, 3.38, 8.715], [3.754, 7.314, 9.659], [0.093, 4.948, 11.521], [0.157, 4.936, 13.218], [2.973, 10.142, 10.86], [0.531, 6.389, 13.77], [7.62, 7.162, 7.881], [9.89, 1.242, 5.34], [4.726, 0.668, 8.666], [6.633, 9.874, 10.579], [3.492, 10.26, 12.389], [8.622, 8.436, 7.878], [10.322, 10.155, 10.978], [6.938, 6.534, 9.171], [3.725, 0.863, 9.976], [4.587, 4.63, 12.89], [9.582, 4.357, 9.122], [0.354, 4.46, 6.891], [10.032, 8.927, 11.873], [4.675, 0.869, 5.406], [4.265, 4.461, 6.575], [9.682, 1.065, 11.617], [3.661, 10.243, 6.01], [2.831, 5.92, 9.638], [8.454, 5.859, 7.297], [8.122, 2.254, 13.627], [5.608, 1.663, 7.742], [5.981, 2.59, 11.785], [6.298, 7.531, 6.994], [10.169, 5.047, 21.019], [6.551, 1.524, 24.658], [4.953, 4.973, 21.052], [5.113, 1.523, 23.132], [0.772, 8.394, 19.096], [10.368, 5.018, 23.128], [6.225, 10.272, 22.845], [8.996, 5.017, 24.596], [3.699, 6.778, 22.653], [10.363, 1.522, 23.129], [4.856, 1.776, 20.928], [5.11, 8.524, 23.138], [3.697, 10.276, 22.65], [7.698, 10.271, 24.23], [8.957, 3.262, 22.645], [8.079, 7.577, 17.531], [7.701, 6.77, 24.23], [7.701, 3.267, 24.228], [7.743, 8.693, 15.789], [4.861, 3.556, 18.837], [3.739, 8.528, 24.61], [9.601, 4.832, 17.205], [2.558, 5.189, 20.059], [8.951, 6.772, 22.646], [3.109, 10.28, 20.561], [8.971, 3.396, 20.504], [1.299, 8.523, 24.657], [7.713, 5.2, 20.731], [2.448, 6.772, 24.235], [3.425, 3.345, 20.386], [6.234, 3.271, 22.837], [7.301, 3.068, 19.417], [4.952, 6.544, 18.974], [0.847, 1.787, 19.075], [0.984, 3.27, 22.837], [6.556, 5.018, 24.658], [6.265, 4.989, 19.344], [10.132, 1.798, 20.777], [4.899, 8.483, 21.083], [2.45, 3.27, 24.231], [5.74, 0.967, 17.202], [7.629, 7.637, 19.74], [0.977, 6.772, 22.844], [4.547, 10.336, 19.244], [0.975, 10.273, 22.844], [3.726, 6.692, 20.564], [2.446, 10.274, 24.234], [8.991, 8.522, 24.6], [0.076, 9.143, 15.267], [6.236, 9.155, 19.742], [3.741, 1.523, 24.606], [3.706, 3.269, 22.649], [0.888, 7.137, 15.656], [6.226, 6.773, 22.846], [1.304, 5.02, 24.657], [10.362, 8.523, 23.13], [5.117, 5.02, 23.133], [0.893, 5.154, 16.397], [10.186, 8.2, 20.921], [2.41, 8.273, 20.33], [8.947, 10.273, 22.643], [2.35, 2.92, 18.54], [2.275, 1.635, 20.694], [6.551, 8.522, 24.66], [8.782, 3.599, 15.904], [8.06, 0.615, 15.927], [1.298, 1.526, 24.659], [7.156, 0.329, 19.887], [5.866, 1.64, 19.16], [7.544, 5.594, 17.811], [3.745, 5.021, 24.602], [8.991, 1.517, 24.603], [1.593, 7.626, 17.512], [7.829, 1.933, 11.764], [0.282, 1.071, 17.046], [6.26, 10.064, 16.119], [9.611, 10.248, 16.433], [9.376, 6.706, 16.203], [9.498, 9.13, 17.982], [3.23, 5.293, 17.367], [9.069, 4.761, 13.577], [4.813, 8.729, 15.991], [1.417, 10.297, 19.202], [9.082, 6.646, 20.59], [6.712, 4.347, 14.343], [2.836, 7.228, 15.083], [9.996, 3.477, 18.707], [9.862, 6.604, 18.82], [1.307, 2.614, 11.224], [5.249, 6.314, 14.847], [8.668, 7.737, 13.422], [5.343, 0.255, 14.466], [2.3, 2.055, 15.008], [7.6, 0.638, 10.353]]}, "structure_after_r2SCAN": {"cell_angstrom": [10.5, 10.5, 30.0], "elements": "Si O O Si Si Si Si O O Si Si O Si O O O O O O Si O O Si O O O O Si O Si O Si O O O O O O Si O O O Si O Si O Si Si O Si O Si Si O O Si O O O O O O O Si O Si O O O O O O O O O Hf Hf Hf O O O Hf O Hf O Hf O Hf Hf Hf O O O Hf O O Hf Hf O O Hf Hf O O O Hf O O Hf O O Hf O O O O O Hf Hf O O Hf O O Hf O O Hf Hf O O O O O O O O O O O Hf O O O O Nb O Nb Nb O O Ba O O O Nb O O O O Ba O Ba O Ba O", "tags": "0001100000110101011101100110010111110111010011111000110111100100101010101212122222122221221121121121212111221112112121221122122221112112112111221111111111111111111111", "positions_angstrom": [[0.76, 0.581, 6.033], [4.452, 4.374, 8.199], [8.65, 3.185, 6.922], [4.476, 3.276, 12.142], [9.219, 4.953, 10.604], [4.683, 7.5, 6.732], [5.706, 1.906, 6.126], [0.191, 9.733, 6.74], [2.17, 0.05, 5.38], [8.631, 1.666, 6.333], [6.767, 6.904, 10.758], [5.07, 7.058, 10.543], [9.533, 9.768, 7.882], [6.573, 9.058, 17.799], [4.379, 6.017, 6.12], [3.421, 2.45, 12.981], [1.183, 1.844, 6.958], [1.426, 0.155, 10.896], [8.429, 6.281, 10.933], [4.863, 10.008, 13.121], [5.341, 3.475, 5.861], [5.67, 9.96, 9.27], [5.82, 5.504, 13.536], [3.704, 10.429, 7.636], [3.813, 7.754, 8.088], [3.036, 8.658, 10.324], [0.942, 3.795, 13.63], [9.352, 4.511, 7.526], [2.787, 3.875, 6.222], [8.212, 3.798, 14.384], [4.206, 8.718, 5.742], [4.392, 7.737, 14.874], [10.082, 9.971, 9.366], [4.683, 8.433, 13.435], [8.326, 3.66, 11.093], [6.038, 10.276, 12.049], [7.197, 1.58, 5.583], [7.273, 8.484, 10.82], [3.302, 4.394, 9.328], [6.56, 6.392, 12.401], [8.646, 0.603, 7.575], [3.808, 3.641, 10.651], [1.56, 3.396, 7.17], [2.054, 3.38, 8.715], [3.756, 7.341, 9.669], [0.09, 5.014, 11.498], [0.134, 5.085, 13.183], [2.957, 10.181, 10.844], [0.543, 6.53, 13.734], [7.62, 7.162, 7.881], [9.89, 1.242, 5.34], [4.726, 0.668, 8.666], [6.626, 9.924, 10.572], [3.476, 10.353, 12.368], [8.622, 8.436, 7.878], [10.309, 10.265, 10.954], [6.927, 6.517, 9.16], [3.733, 0.886, 9.964], [4.596, 4.744, 12.84], [9.582, 4.357, 9.122], [0.354, 4.46, 6.891], [9.984, 9.116, 11.94], [4.675, 0.869, 5.406], [4.265, 4.461, 6.575], [9.676, 1.213, 11.499], [3.661, 10.243, 6.01], [2.863, 5.925, 9.663], [8.454, 5.859, 7.297], [8.244, 2.361, 13.585], [5.608, 1.663, 7.742], [5.95, 2.604, 11.872], [6.298, 7.531, 6.994], [10.212, 5.208, 21.01], [6.578, 1.692, 24.652], [5.0, 5.128, 21.045], [5.14, 1.691, 23.126], [0.81, 8.545, 19.086], [10.396, 5.186, 23.122], [6.252, 10.44, 22.84], [9.023, 5.185, 24.59], [3.727, 6.946, 22.647], [10.39, 1.69, 23.123], [4.898, 1.929, 20.907], [5.138, 8.692, 23.132], [3.725, 10.444, 22.644], [7.726, 10.439, 24.224], [8.985, 3.43, 22.639], [8.136, 7.71, 17.54], [7.728, 6.938, 24.225], [7.729, 3.435, 24.222], [7.808, 8.803, 15.784], [4.895, 3.7, 18.827], [3.767, 8.696, 24.604], [9.62, 4.945, 17.188], [2.615, 5.337, 20.048], [8.978, 6.94, 22.64], [3.161, 10.419, 20.546], [9.018, 3.549, 20.5], [1.326, 8.691, 24.651], [7.76, 5.35, 20.725], [2.476, 6.94, 24.229], [3.469, 3.485, 20.379], [6.261, 3.439, 22.831], [7.336, 3.21, 19.433], [5.014, 6.716, 18.988], [0.889, 1.921, 19.076], [1.012, 3.438, 22.831], [6.584, 5.186, 24.652], [6.307, 5.129, 19.354], [10.178, 1.958, 20.779], [4.91, 8.662, 21.073], [2.477, 3.438, 24.226], [5.811, 1.093, 17.17], [7.667, 7.792, 19.748], [1.005, 6.94, 22.838], [4.583, 10.489, 19.216], [1.003, 10.441, 22.838], [3.773, 6.847, 20.568], [2.473, 10.442, 24.228], [9.019, 8.69, 24.595], [0.147, 9.222, 15.277], [6.26, 9.289, 19.717], [3.768, 1.691, 24.601], [3.734, 3.437, 22.643], [0.918, 7.236, 15.642], [6.253, 6.941, 22.841], [1.332, 5.188, 24.652], [10.39, 8.691, 23.124], [5.145, 5.188, 23.128], [0.924, 5.209, 16.365], [10.234, 8.356, 20.903], [2.454, 8.41, 20.301], [8.975, 10.441, 22.638], [2.373, 3.053, 18.491], [2.319, 1.784, 20.671], [6.579, 8.69, 24.654], [8.804, 3.723, 15.871], [8.112, 0.714, 15.897], [1.326, 1.694, 24.653], [7.184, 0.459, 19.858], [5.914, 1.78, 19.136], [7.591, 5.728, 17.813], [3.772, 5.189, 24.596], [9.019, 1.685, 24.597], [1.604, 7.709, 17.517], [7.821, 2.047, 11.745], [0.32, 1.204, 17.028], [6.315, 10.172, 16.104], [9.671, 10.358, 16.4], [9.432, 6.817, 16.211], [9.553, 9.285, 17.977], [3.267, 5.472, 17.406], [9.047, 4.935, 13.564], [4.906, 8.758, 15.995], [1.478, 10.438, 19.178], [9.127, 6.796, 20.589], [6.707, 4.373, 14.292], [2.899, 7.234, 15.155], [10.029, 3.615, 18.7], [9.877, 6.749, 18.807], [1.355, 2.675, 11.33], [5.326, 6.39, 14.811], [8.649, 7.845, 13.429], [5.391, 0.278, 14.446], [2.168, 2.502, 15.284], [7.543, 0.729, 10.363]]}, "run_times": ["melt and quench of 2 cells with the learned potential PET-MAD, 64 runs (166 atoms): 2,887 to 5,037 s each on 4 vCPUs (AMD EPYC, Intel Xeon).", "r²SCAN relaxation, 128 runs (166 atoms): 111 to 1,310 s each on 16 vCPUs (AMD EPYC, Intel Xeon).", "HSE06 single point, 4 runs (166 atoms): 377 to 458 s each on 16 vCPUs (AMD EPYC)."]}